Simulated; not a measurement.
{"material": "amorphous Ti₅₅Ta₃₀Cu₁₅", "nominal_atomic_percent": {"Cu": 15.0, "Ta": 30.0, "Ti": 55.0}, "how_its_cells_were_made": "The learned potential PET-MAD-S 1.6 cooled 6 melts of about 100 atoms (starting temperature 1900 to 2100 K) at 15 to 49 K/ps, with its pressure corrected to DFT's, to 45% of their starting temperature, and then to 300 K in a few ps. VASP, in r²SCAN at one k-point, without spin, then relaxed each glass's atoms and volume at 0 K. So fast a quench leaves more disorder than a real glass has, and the composition may really crystallise or unmix.", "cell": "Number 5 of 6. One cell's values scatter about the glass's.", "atoms_in_the_cell": {"Cu": 15, "Ta": 29, "Ti": 54}, "structure": {"method": "A learned potential's quench, relaxed in r²SCAN by VASP.", "cubic_cell_side_angstrom": 11.79, "positions_angstrom": {"Cu": [[9.09, 3.26, 11.54], [0.19, 7.13, 1.69], [2.91, 9.99, 4.0], [4.29, 8.52, 9.12], [9.51, 1.14, 4.39], [7.15, 1.63, 5.04], [5.96, 3.72, 5.87], [7.5, 2.09, 2.7], [9.32, 8.38, 10.49], [5.01, 10.88, 8.88], [3.7, 2.96, 6.41], [11.63, 0.65, 5.75], [2.66, 4.07, 8.39], [2.33, 2.89, 4.12], [10.84, 9.22, 0.42]], "Ta": [[1.17, 3.81, 10.56], [6.76, 8.93, 10.0], [0.61, 1.03, 9.83], [3.46, 10.06, 6.78], [8.53, 4.0, 4.9], [10.01, 11.51, 1.83], [11.05, 4.7, 0.63], [11.19, 7.75, 4.3], [8.63, 5.78, 10.57], [8.19, 4.69, 7.62], [10.05, 10.37, 4.85], [7.23, 9.07, 4.75], [11.53, 3.06, 4.59], [7.11, 3.54, 10.02], [10.64, 4.24, 9.21], [10.14, 5.41, 3.23], [6.49, 6.59, 8.78], [7.0, 7.44, 0.56], [1.2, 5.34, 3.45], [0.39, 9.67, 2.63], [3.88, 5.16, 4.44], [8.65, 9.26, 7.91], [3.92, 6.6, 7.22], [1.82, 7.38, 5.61], [3.12, 6.17, 9.92], [3.75, 3.44, 1.96], [2.23, 5.61, 0.71], [0.48, 2.67, 7.52], [0.81, 11.21, 0.4]], "Ti": [[5.05, 0.64, 6.84], [6.29, 6.24, 5.89], [6.13, 2.89, 0.7], [10.26, 11.5, 7.7], [9.64, 7.08, 0.99], [2.8, 10.53, 10.2], [0.97, 10.03, 5.43], [5.94, 9.05, 7.1], [8.08, 4.85, 1.41], [5.47, 10.62, 11.57], [2.96, 0.62, 2.95], [0.87, 5.95, 8.15], [2.51, 7.79, 2.82], [7.67, 11.37, 3.15], [11.73, 6.65, 10.63], [3.83, 3.43, 10.86], [5.73, 9.33, 2.37], [4.39, 8.07, 11.66], [11.63, 9.47, 9.7], [9.42, 1.81, 9.37], [11.04, 1.75, 0.08], [1.85, 8.43, 8.37], [10.9, 5.25, 6.15], [2.94, 1.13, 0.09], [2.45, 0.82, 5.65], [0.31, 0.61, 3.14], [3.23, 10.24, 1.34], [7.43, 6.72, 3.36], [5.1, 4.16, 8.34], [9.68, 2.33, 6.67], [9.9, 6.75, 8.44], [4.78, 6.41, 2.09], [5.27, 0.58, 1.77], [9.09, 8.89, 2.8], [7.6, 11.51, 9.09], [9.95, 11.24, 10.51], [4.89, 2.08, 4.19], [5.51, 5.38, 11.35], [5.14, 11.01, 4.54], [11.11, 8.56, 6.99], [7.73, 11.37, 6.29], [6.18, 4.25, 3.21], [1.09, 2.94, 1.71], [3.13, 1.47, 8.72], [9.86, 2.66, 2.34], [1.3, 11.22, 7.85], [1.66, 8.42, 11.71], [8.07, 0.97, 0.21], [5.5, 1.34, 10.15], [1.83, 4.58, 6.05], [7.06, 2.15, 7.61], [4.58, 8.06, 4.69], [8.82, 7.04, 5.86], [8.11, 9.98, 0.52]]}}, "density": {"method": "The volume that VASP's r²SCAN gave after the learned potential's quench.", "known_error": "Against 31 measured amorphous metals it was 3% high on average, and its root-mean-square error in a change was 9%.", "g_per_cm3": 8.9}, "resistivity": {"method": "Calculated by the Kubo–Greenwood formula, in r²SCAN without spin, by our plane-wave PAW DFT code, at 500 eV on a shifted 3×3×3 mesh. The formula's delta function is broadened to a half-width of 0.1 eV at 1/e of its height. The conductivity is averaged over the axes. The structure is VASP's relaxed one, with no thermal motion, so the temperature enters only by the Fermi function. Spin–orbit coupling, localisation beyond the cell, and a real sample's impurities, voids and surfaces are left out.", "known_error": "It narrowly missed our bar on 93 measured amorphous metals with under 40% of Mn, Fe and Co. It was about 10% low on average, and the root-mean-square error of the logarithm was 26% (32% among films), against 53% for one constant. By a split made afterwards, the 71 that are based on transition metals give 21% against 28%, with 83% of clearly different pairs in the right order, where our bar is 85%. All ten that measure over 300 µΩ cm came out at 0.4 to 0.7 of that. Only one of the 93 held nitrogen, and none was a boride or phosphide of an early transition metal.", "at_300_k_microohm_cm": 162.0, "at_other_broadenings_microohm_cm": {"0.05 eV": 169.0, "0.2 eV": 164.0, "0.4 eV": 158.0}, "notes_on_the_results": {"cautions": ["Among the checked alloys that were calculated at 100 to 200 µΩ cm, one constant did as well as this method (22%), so a small difference from another such alloy may not be real."]}}, "density_of_states": {"method": "Our sums over the same levels, in r²SCAN without spin, by our plane-wave PAW DFT code, each broadened by exp(−x²/s²) with s = 0.15 eV, and counting both spins.", "known_error": "It wasn't checked against measurements. A measured Sommerfeld coefficient is larger than the bare one, by the electrons' coupling to vibrations and spins.", "at_the_fermi_level_per_ev_and_atom": 1.0}, "run_times": ["r²SCAN ground state and Kubo–Greenwood sums in our DFT code (98 atoms): 496 s on 16 vCPUs (AMD EPYC)."]}